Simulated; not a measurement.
{"formula": "CaMg4Ge3", "space_group": "P4/mmm", "property": "optical response and colour of a metal", "method": {"name": "r²SCAN", "program": "dft", "known_error": "In our tests on 21 metals, its reflectance near 633 nm missed the measured one by 4 percentage points in the median, but by 19 to 28 in copper, TiN and AuAl₂, and in an earlier test by 38 in VN."}, "notes": ["The spectrum is that of independent particles, without local fields or spin–orbit coupling. The free electrons' damping isn't calculated, but taken as 0.1 eV. The transitions between bands are smeared by 0.1 eV, and their lifetimes, which would smooth peaks and dips, are left out.", "A reflectance is a flat surface's at normal incidence, and the colour is that of its mirror reflection in daylight. They and ε are means over polarisations. The film is free-standing and has that mean ε, and the sunlight is AM1.5G. The sphere is far smaller than the wavelength, and a value for a range is a mean over photon energy.", "The lowest plasmon is taken as the first energy at which ε₁ rises through zero with an ε₂ under 2, or under 5 if that zero is sharp. The strongest peak of energy loss can lie far higher. Over 8 eV ε₁ often grazes zero, so the plasmon can be many eV wide, and another zero could have counted. Its energy hasn't been tested against measurement."], "values": {"unscreened_plasma_energy_of_free_electrons_eV": 2.04, "least_unscreened_plasma_energy_over_polarisations_eV": 1.79, "polarisation_of_plasmon_and_onset": "across c", "lowest_plasmon_eV": 13.3, "interband_onset_eV": null, "reflectance_percent": {"450 nm": 52, "550 nm": 50, "633 nm": 48, "650 nm": 48}, "permittivity_at_633_nm": {"ε1": 21, "ε2": 16}, "interband_ε2": {"0.5 eV": 2.4, "0.75 eV": 1.9, "1 eV": 2.4, "1.25 eV": 4.2, "1.5 eV": 7.3, "2 eV": 17, "3 eV": 25, "5 eV": 7.8}, "colour_CIELAB": {"L*": 76, "a*": 0, "b*": -3, "C*": 3}, "sunlight_absorbed_by_an_opaque_piece_percent": 56, "daylight_through_a_10_nm_film_percent": 20, "width_of_hyperbolic_range_eV": 0.0, "absorption_of_a_small_sphere_in_water_um2_per_um3": {"400 to 700 nm": 7.3, "700 to 1350 nm": 1.4}, "mean_interband_ε2_from_800_to_2500_nm": 3.4}, "structure": {"cell": {"a": 4.467, "c": 8.778}, "sites": [["Ca", "1a", 0, 0, 0], ["Mg", "4i", 0, 0.5, 0.3172], ["Ge", "1b", 0, 0, 0.5], ["Ge", "2h", 0.5, 0.5, 0.1424]], "relaxed_in": "r²SCAN", "starting_structure": "a guess, made by putting other elements into another crystal's structure, and relaxing or resizing it with learned potentials"}, "ground_state": {"method": "r²SCAN", "program": "dft", "energy_above_hull_meV_per_atom": 37, "magnetic_order": "none"}, "notes_on_the_results": {"notes": ["The free electrons' plasma energy is 2.04 eV (2.2 across c and 1.8 along c). The plasmon is given for light polarised across c, where the crystal conducts best. That polarisation's ε₁ first rises through zero at 0.54 eV, but with an ε₂ of 5.2 that is too damped to count as a plasmon. The lowest zero that is sharp, or has little loss, is the plasmon at 13.30 eV.", "Up to 8 eV, the mean ε₂ of the transitions between bands has a local peak of 25 at 2.9 eV. For light polarised across c, the ε₂ of the transitions between bands is already over 1 at 0.3 eV, the lowest energy that is looked at, so no onset is given. A clear window, in which it stays under 1 just above the plasmon, is looked for only where the plasmon lies under 5 eV.", "At 633 nm, depending on the polarisation, it reflects 46% across c and 54% along c, a contrast of 8 points.", "Between 0.5 and 5 eV, a small sphere of it in water absorbs with its most prominent peak at 0.50 eV, where its cross-section for each volume is 6.4 μm² per μm³ and ε is −2.5 + 6.0i for the polarisation that absorbs most. By 5 eV that cross-section has risen further, to 60. The sphere's plasmon needs ε₁ near −3.5 and a small ε₂.", "From 0.40 eV to 0.54 eV, ε₁ is negative for one polarisation and positive for another. But to count as hyperbolic it has to be larger in size than ε₂ in both, and no such range is 0.05 eV wide. Within that stretch it comes nearest at 0.45 eV, where ε is −6.5 + 7.2i across c and 4.8 + 5.8i along c."]}, "run_times": {"this_property": ["r²SCAN single point with independent-particle optics (8 atoms, 384 k-points, 192-point k-mesh for the optics, 102 bands, k·p interpolation between the k-points): 62 s on 4 vCPUs (AMD EPYC)."]}}